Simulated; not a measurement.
{"formula": "NiPdGe", "space_group": "P-62m", "property": "plasma frequency and Fermi velocity", "method": {"name": "r²SCAN", "program": "The DFT code and BoltzTraP2 26.3.1", "known_error": "In our tests on 28 metals, its plasma frequencies missed the measured ones by 13% in the median and were mostly too high, most of all in the magnets Fe and FeSn, at 1.7 and 2.6 times the measured."}, "notes": ["BoltzTraP2 interpolated the bands from 378 irreducible k-points. The sums over the Fermi surface are at 300 K, without spin–orbit coupling. The plasma frequency is Drude's, unscreened. All electrons are taken to have one mean free path λ, which isn't calculated. Correlations that make electrons heavier are left out."], "caution": "The crystal's structure or ground state is in some doubt; see the notes after the results.", "structure": {"cell": {"a": 6.224, "c": 3.586}, "sites": [["Ni", "3f", 0.2524, 0, 0], ["Pd", "3g", 0.5964, 0, 0.5], ["Ge", "1b", 0, 0, 0.5], ["Ge", "2c", "1/3", "2/3", 0]], "relaxed_in": "r²SCAN", "starting_structure": "a calculated one from the Alexandria database"}, "values": {"plasma_frequency_eV": 4.02, "rms_fermi_velocity_1e5_m_per_s": 5.61, "resistivity_times_mean_free_path_1e-16_ohm_m2": 17.5, "lowest_plasma_frequency_eV": 3.84, "highest_plasma_frequency_eV": 4.34, "resistivity_times_mean_free_path_along_best_axis_1e-16_ohm_m2": 14.7, "resistivity_times_mean_free_path_along_worst_axis_1e-16_ohm_m2": 19.4}, "ground_state": {"method": "r²SCAN", "program": "dft", "energy_above_hull_meV_per_atom": 42, "magnetic_order": "none"}, "notes_on_the_results": {"notes": ["The plasma frequency is 3.84 eV in the ab plane and 4.34 along c, with a root mean square of 4.02. On their own k-mesh, these sums have 0.26 states per eV and atom at the Fermi level.", "The resistivity times λ is 19.4 × 10⁻¹⁶ Ω m² in the ab plane and 14.7 along c, with a harmonic mean of 17.5.", "The remaining notes are on the crystal's structure and ground state.", "The crystal lies 42 meV per atom above another structure of this formula, one from the Materials Project in space group P4/nmm."]}, "run_times": {"this_property": ["r²SCAN single point with band energies, 2 runs (9 atoms, 539 k-points): 24 s (bands at 70 k-points) and 32 s (bands at 160 k-points) on 4 vCPUs (Intel Xeon).", "r²SCAN single point with band energies, 3 runs (9 atoms, 539 k-points): from 11 s (bands at 378 k-points) to 33 s (bands at 320 k-points) on 16 vCPUs, summing to 64 s.", "BoltzTraP2, band interpolation and Boltzmann transport, 3 runs (9 atoms, 4 bands): from 6 s (70 irreducible k-points) to 7 s (378 irreducible k-points) on 4 vCPUs (AMD EPYC), summing to 19 s.", "Together these used 22 vCPU-minutes."]}}